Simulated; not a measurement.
{"material": "amorphous Hf₀.₇Al₀.₃O₁.₈₅ on monolayer MoS₂", "family": "amorphous insulators on monolayer channels", "design": {"channel": "MoS2", "host": "Hf", "guest": "Al", "share": 0.3, "nitrogen": 0}, "what": "one cell of amorphous Hf₀.₇Al₀.₃O₁.₈₅", "formula": "Al12Hf28O74", "method": "Quenched from the melt with the learned potential PET-MAD, which also gave the vibrations, and relaxed with its cell in r²SCAN (our DFT code). The gap with vibrations is from one snapshot, so its difference from the gap at rest is noisy. A gap is at Γ. It passes over one filled level for every 20 anions, and up to as many empty ones that are spread over fewer than ten atoms. The optical permittivity is from r²SCAN in VASP.", "check_against_measurements": {"summary": "This method failed its check, against 20 barriers for holes by photoemission on MoS₂ and WS₂ of one or more layers. A change of insulator was 1.31 eV off (root mean square), where 0.5 was allowed and predicting no change gives 1.28. The values were 1.0 eV off, and the worst, one each of TiO₂ and ZnO, 2.5 eV. Three changes of channel on silica were 0.95 eV off, against 0.57. Six conduction edges by internal photoemission were from 0.4 eV too low to 1.4 eV too high. These figures are from before hydrogen was tethered to the anions in the melt. The channel's gap, which the barrier for electrons subtracts, is unchecked, as are the density, the permittivity and the bonds.", "properties": {}}, "caveats": ["By our own rule, a cell is partly crystallised if its cations' strongest Bragg peak is over half a perfect crystal's. Glassy ones have 0.15 to 0.4 of it, and some lie between.", "The hybrid's gaps of these glasses can miss those of real films by about 2 eV either way. Silica's is 9.9 eV against a measured 8.9 (Afanas'ev and Stesmans, 2000)."], "quench_ps": 13.8, "partly_crystallised": false, "density_g_cm3": 7.673, "optical_permittivity_zz": 3.814, "gap_ev": {"r2scan": 4.556, "hse06": 5.672, "dielectric_dependent_pbe0": 6.554, "dielectric_dependent_pbe0_with_vibrations": 6.435}, "cations": {"Al": {"anions_around": 4.667, "median_bond_angstrom": 1.807}, "Hf": {"anions_around": 6.393, "median_bond_angstrom": 2.109}}, "largest_force_left_ev_angstrom": 0.047, "structure_from_learned_potential": {"lattice_angstrom": [[11.221, 0.0, 0.0], [0.0, 11.221, 0.0], [0.0, 0.0, 11.221]], "sites_fractional": [["O", 0.1035, 0.2185, 0.3939], ["O", 0.6016, 0.4206, 0.908], ["O", 0.3983, 0.9972, 0.0563], ["Hf", 0.8738, 0.9759, 0.2714], ["O", 0.0746, 0.126, 0.1712], ["Hf", 0.1828, 0.3123, 0.9033], ["Hf", 0.9641, 0.9458, 0.5505], ["O", 0.0967, 0.5444, 0.448], ["Hf", 0.9618, 0.6579, 0.3884], ["O", 0.2791, 0.4465, 0.9907], ["O", 0.8044, 0.6685, 0.0831], ["O", 0.9249, 0.7903, 0.9009], ["O", 0.7984, 0.6069, 0.3079], ["O", 0.7912, 0.4937, 0.7753], ["O", 0.5332, 0.8195, 0.068], ["Hf", 0.1992, 0.7666, 0.6079], ["Al", 0.39, 0.1628, 0.7323], ["Hf", 0.7711, 0.8335, 0.8165], ["O", 0.9119, 0.7959, 0.2733], ["Hf", 0.3012, 0.3198, 0.1533], ["O", 0.6797, 0.3164, 0.157], ["Al", 0.1418, 0.0795, 0.3171], ["Al", 0.9073, 0.1587, 0.8722], ["Hf", 0.5658, 0.2733, 0.5609], ["O", 0.0252, 0.9878, 0.3772], ["O", 0.9799, 0.4781, 0.6827], ["O", 0.1579, 0.725, 0.7881], ["O", 0.8973, 0.3325, 0.5118], ["Hf", 0.9431, 0.4679, 0.8684], ["O", 0.2669, 0.7088, 0.4448], ["O", 0.503, 0.9437, 0.4329], ["O", 0.5994, 0.5748, 0.1262], ["Al", 0.0229, 0.2329, 0.5287], ["O", 0.711, 0.9274, 0.1854], ["O", 0.3964, 0.8414, 0.2593], ["O", 0.8413, 0.4187, 0.0167], ["Hf", 0.6046, 0.5137, 0.7658], ["O", 0.8599, 0.1807, 0.0246], ["Al", 0.8252, 0.2837, 0.3769], ["O", 0.2943, 0.19, 0.2692], ["O", 0.0019, 0.2908, 0.86], ["Al", 0.5021, 0.5191, 0.2372], ["O", 0.956, 0.9386, 0.1082], ["O", 0.4611, 0.3714, 0.1917], ["O", 0.3871, 0.6008, 0.2995], ["Hf", 0.6747, 0.5984, 0.451], ["Hf", 0.6967, 0.2919, 0.9791], ["Al", 0.8396, 0.4601, 0.6107], ["Al", 0.5715, 0.272, 0.2797], ["O", 0.6231, 0.4678, 0.3274], ["O", 0.1119, 0.9153, 0.6722], ["O", 0.2962, 0.4399, 0.4827], ["Hf", 0.4768, 0.7981, 0.7734], ["O", 0.8268, 0.8858, 0.6582], ["Hf", 0.7588, 0.4911, 0.1748], ["Hf", 0.4457, 0.7582, 0.4227], ["O", 0.2668, 0.0523, 0.4265], ["O", 0.6057, 0.9174, 0.7174], ["O", 0.2679, 0.5904, 0.6508], ["O", 0.5341, 0.1132, 0.2264], ["O", 0.2773, 0.6518, 0.0549], ["O", 0.4261, 0.0326, 0.8184], ["O", 0.0978, 0.3507, 0.0771], ["O", 0.5879, 0.1507, 0.975], ["Hf", 0.9538, 0.256, 0.1506], ["Al", 0.2504, 0.5574, 0.3736], ["O", 0.0531, 0.6371, 0.2169], ["O", 0.7652, 0.2026, 0.8204], ["O", 0.1725, 0.0198, 0.9478], ["O", 0.4424, 0.6129, 0.7969], ["O", 0.634, 0.7622, 0.5309], ["Hf", 0.9637, 0.7539, 0.095], ["O", 0.6773, 0.2543, 0.4059], ["Al", 0.3928, 0.5169, 0.5832], ["O", 0.1677, 0.462, 0.8036], ["Hf", 0.657, 0.9365, 0.5364], ["O", 0.8844, 0.3845, 0.265], ["O", 0.1327, 0.8268, 0.0357], ["Hf", 0.6247, 0.0876, 0.7931], ["O", 0.0281, 0.5833, 0.9787], ["O", 0.6474, 0.702, 0.7991], ["O", 0.6452, 0.1121, 0.6042], ["O", 0.9673, 0.1107, 0.5972], ["O", 0.4946, 0.601, 0.5098], ["Hf", 0.3273, 0.827, 0.0888], ["O", 0.9528, 0.017, 0.8411], ["O", 0.3547, 0.7993, 0.9012], ["Hf", 0.3912, 0.0185, 0.3005], ["O", 0.0352, 0.7715, 0.5101], ["Hf", 0.2855, 0.2438, 0.454], ["O", 0.6905, 0.9541, 0.9225], ["O", 0.2589, 0.1903, 0.8033], ["O", 0.8043, 0.9532, 0.4388], ["O", 0.4638, 0.2777, 0.407], ["O", 0.8453, 0.5931, 0.5214], ["Hf", 0.148, 0.5347, 0.1058], ["Hf", 0.2779, 0.6118, 0.8688], ["Hf", 0.1388, 0.4677, 0.6118], ["Al", 0.1089, 0.9876, 0.0939], ["O", 0.1531, 0.2942, 0.5957], ["Al", 0.321, 0.0766, 0.9372], ["O", 0.3007, 0.2135, 0.0147], ["O", 0.3905, 0.1848, 0.5831], ["O", 0.4765, 0.4181, 0.6633], ["O", 0.3785, 0.8102, 0.6259], ["O", 0.6802, 0.4416, 0.5854], ["O", 0.8681, 0.1602, 0.2866], ["Hf", 0.5836, 0.0029, 0.0768], ["Hf", 0.0753, 0.8901, 0.8514], ["O", 0.5288, 0.2307, 0.7534], ["O", 0.2213, 0.9641, 0.2056], ["Hf", 0.6611, 0.747, 0.1645], ["O", 0.2176, 0.4521, 0.2517], ["O", 0.5923, 0.7127, 0.3213]]}, "structure_after_r2scan": {"lattice_angstrom": [[11.247, -0.024, 0.032], [-0.024, 11.278, -0.157], [0.032, -0.157, 11.101]], "sites_fractional": [["O", 0.1045, 0.218, 0.3969], ["O", 0.6026, 0.4183, 0.9071], ["O", 0.3983, 0.0001, 0.0622], ["Hf", 0.8695, 0.9736, 0.2733], ["O", 0.0782, 0.1271, 0.1711], ["Hf", 0.1837, 0.3122, 0.8981], ["Hf", 0.9663, 0.9495, 0.5531], ["O", 0.0978, 0.5486, 0.4509], ["Hf", 0.9628, 0.6593, 0.3902], ["O", 0.2797, 0.4476, 0.9883], ["O", 0.8007, 0.6701, 0.0827], ["O", 0.9233, 0.7881, 0.9], ["O", 0.8015, 0.6045, 0.3091], ["O", 0.7922, 0.4902, 0.7773], ["O", 0.5318, 0.8202, 0.0511], ["Hf", 0.201, 0.768, 0.6101], ["Al", 0.3902, 0.1575, 0.7323], ["Hf", 0.7735, 0.8343, 0.8151], ["O", 0.9116, 0.796, 0.2765], ["Hf", 0.2999, 0.318, 0.1549], ["O", 0.6795, 0.3154, 0.1556], ["Al", 0.1417, 0.0787, 0.3189], ["Al", 0.9099, 0.158, 0.8645], ["Hf", 0.566, 0.2735, 0.5631], ["O", 0.0239, 0.9899, 0.3783], ["O", 0.9806, 0.4835, 0.6818], ["O", 0.1511, 0.7222, 0.7851], ["O", 0.8973, 0.3313, 0.5144], ["Hf", 0.9458, 0.468, 0.8676], ["O", 0.2687, 0.7083, 0.4459], ["O", 0.5017, 0.9411, 0.4321], ["O", 0.5985, 0.5693, 0.1207], ["Al", 0.0232, 0.2343, 0.5334], ["O", 0.7067, 0.9229, 0.1854], ["O", 0.397, 0.8396, 0.2543], ["O", 0.8411, 0.4191, 0.0149], ["Hf", 0.6059, 0.5151, 0.7694], ["O", 0.8643, 0.1826, 0.0199], ["Al", 0.8254, 0.2833, 0.3768], ["O", 0.2978, 0.1912, 0.2703], ["O", 0.0032, 0.2904, 0.8535], ["Al", 0.5025, 0.5181, 0.2347], ["O", 0.9541, 0.9375, 0.1098], ["O", 0.4598, 0.3695, 0.1917], ["O", 0.3859, 0.598, 0.2976], ["Hf", 0.676, 0.5978, 0.4513], ["Hf", 0.6986, 0.2923, 0.9762], ["Al", 0.8397, 0.4627, 0.6122], ["Al", 0.5718, 0.2758, 0.2806], ["O", 0.6226, 0.467, 0.3241], ["O", 0.1162, 0.9176, 0.6742], ["O", 0.2959, 0.4416, 0.4828], ["Hf", 0.4778, 0.7994, 0.7806], ["O", 0.8283, 0.8885, 0.6581], ["Hf", 0.7584, 0.4902, 0.1746], ["Hf", 0.4468, 0.7559, 0.418], ["O", 0.2675, 0.0537, 0.4257], ["O", 0.6051, 0.9158, 0.7155], ["O", 0.273, 0.5909, 0.6557], ["O", 0.5363, 0.1139, 0.2297], ["O", 0.2755, 0.6537, 0.0567], ["O", 0.4265, 0.0311, 0.8209], ["O", 0.098, 0.35, 0.0731], ["O", 0.5909, 0.1502, 0.976], ["Hf", 0.9563, 0.254, 0.1501], ["Al", 0.2502, 0.5567, 0.3746], ["O", 0.0541, 0.6382, 0.2192], ["O", 0.767, 0.2002, 0.8163], ["O", 0.1747, 0.0151, 0.9504], ["O", 0.4448, 0.6157, 0.8045], ["O", 0.6378, 0.7629, 0.5228], ["Hf", 0.9619, 0.7508, 0.0965], ["O", 0.6775, 0.2565, 0.4062], ["Al", 0.3961, 0.5171, 0.5836], ["O", 0.1627, 0.465, 0.8053], ["Hf", 0.6549, 0.9365, 0.5349], ["O", 0.8833, 0.3824, 0.2651], ["O", 0.1287, 0.8252, 0.0361], ["Hf", 0.6253, 0.087, 0.7913], ["O", 0.0265, 0.5849, 0.9835], ["O", 0.6502, 0.7026, 0.7979], ["O", 0.6447, 0.1111, 0.6026], ["O", 0.9713, 0.1145, 0.6066], ["O", 0.4952, 0.6025, 0.5098], ["Hf", 0.3188, 0.8293, 0.0865], ["O", 0.9533, 0.0137, 0.8426], ["O", 0.343, 0.8018, 0.8987], ["Hf", 0.3921, 0.0176, 0.2993], ["O", 0.0359, 0.7761, 0.5107], ["Hf", 0.287, 0.2454, 0.4574], ["O", 0.6916, 0.956, 0.921], ["O", 0.2564, 0.1854, 0.7988], ["O", 0.8046, 0.9576, 0.4423], ["O", 0.4643, 0.2844, 0.4104], ["O", 0.8457, 0.5939, 0.5244], ["Hf", 0.149, 0.5339, 0.1063], ["Hf", 0.2763, 0.6134, 0.8676], ["Hf", 0.1404, 0.4715, 0.6131], ["Al", 0.1057, 0.9862, 0.0954], ["O", 0.1543, 0.2987, 0.599], ["Al", 0.321, 0.0744, 0.9407], ["O", 0.2996, 0.2148, 0.0113], ["O", 0.3924, 0.1836, 0.5826], ["O", 0.4766, 0.4191, 0.6646], ["O", 0.3795, 0.8099, 0.6337], ["O", 0.6802, 0.4445, 0.5858], ["O", 0.8691, 0.1585, 0.2853], ["Hf", 0.5842, 0.0036, 0.0757], ["Hf", 0.0745, 0.8874, 0.8521], ["O", 0.5275, 0.2284, 0.7555], ["O", 0.2187, 0.9624, 0.2064], ["Hf", 0.651, 0.7445, 0.1537], ["O", 0.2136, 0.4513, 0.2521], ["O", 0.5899, 0.7054, 0.3142]]}, "run_times": ["r²SCAN and HSE06 on the channel in our DFT code, 2 runs (3 to 12 atoms): 8 to 30 s each on 16 vCPUs (AMD EPYC, Intel Xeon).", "melt, quench and vibrations of the glass with PET-MAD, 6 runs (114 atoms): 2,317 to 2,909 s each on 4 vCPUs (AMD EPYC).", "r²SCAN relaxation of the glass in our DFT code, 6 runs (114 atoms): 196 to 564 s each on 16 vCPUs (AMD EPYC, Intel Xeon).", "levels of the glass in our DFT code, once with HSE06 and twice with dielectric-dependent PBE0, 6 runs (114 atoms): 466 to 752 s each on 16 vCPUs (AMD EPYC).", "melt and quench of the film with PET-MAD, 16 runs (126 atoms): 945 to 2,497 s each on 4 vCPUs (AMD EPYC, Intel Xeon).", "relaxation of the sheet on the film with PET-MAD and D3, 16 runs (162 atoms): 515 to 1,182 s each on 4 vCPUs (AMD EPYC).", "r²SCAN+rVV10 relaxation of the stack in our DFT code, 16 runs (162 atoms): 81 to 171 s each on 16 vCPUs (AMD EPYC, Intel Xeon)."]}